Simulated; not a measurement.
{"formula": "FeVO4", "space_group": "Cmcm", "property": "lattice thermal conductivity", "of": {"temperature_K": 300}, "method": {"name": "the phonons' Boltzmann equation with three-phonon, four-phonon and isotope scattering but none by spins, and wave-like tunnelling between branches, on forces from r²SCAN+U", "program": "The DFT code, phono3py 4.13 and FourPhonon 1.3, with our own scripts for the force constants", "known_error": "In our test of r²SCAN near 300 K on 44 crystals that are bonded in three dimensions, it lay typically 13% above single crystals' measured values and 50% above polycrystals', and one in ten was off by a factor of 2. None of those was a metal or a magnet, or held hydrogen."}, "notes": ["The crystal is taken as perfectly ordered, and any mixing of its elements on one kind of site, as in a solid solution, would usually lower the conductivity, and greatly if their masses differ widely.", "The conductivity is a mean over directions, for the perfect lattice as it is at 0 K, whether or not that survives to this temperature.", "The force constants were fitted to the forces in 58 randomly displaced supercells, with Born charges found by perturbation theory with PBEsol+U, on the crystal as relaxed in that, with a U of 3.5 eV on Fe and 2.4 eV on V.", "The forces are those of the antiferromagnetic state that was calculated, at 0 K. Heat that the spins carry is left out, and so is their scattering of phonons. That scattering would lower the lattice's part, above all where the spins are disordered. In our test at 300 K, MnF₂, MnO and MnTe, and NiO and Fe₂O₃ with a U, came out at 0.7 to 1.4 times their measured conductivities, but Cr₂O₃ at 3.4 times.", "The strongest bonds set the cubic forces' share, which says little of a loosely held atom.", "The carriers' medians are weighted by the heat that each mode carries, and that of the free path needn't be the product of the other two. These medians follow whichever modes still carry the heat, so more scattering can raise them.", "Branches are counted from the lowest at each wavevector.", "The phonons' mesh has 630 wavevectors, and a listed mode's share of the heat is that of all its equivalent wavevectors together. The modes nearest Γ also stand for the longer waves that the mesh misses, so their shares, and those of the lowest frequencies, depend on the mesh.", "Tunnelling between branches is in the conductivity, and is left out of the shares of the heat and of the medians.", "The grains' walls are taken to scatter every phonon. The values by axis within one grain have the bulk crystal's tunnelling.", "An element's sites are numbered in the order in which the structure lists them.", "The heat capacity and the diffusivity too are the vibrations' alone.", "Wavevectors q are in the reciprocal axes of the conventional cell.", "The remaining notes are on the crystal's structure and ground state.", "In our tests on oxides, the gap in r²SCAN with a U missed measured ones by 0.5 eV on average, and was about as often too wide as too narrow.", "r²SCAN+U can choose the wrong magnetic order, or give one to a crystal that really has none."], "structure": {"cell": {"a": 5.606, "b": 8.255, "c": 6.191}, "sites": [["Fe", "4a", 0, 0, 0], ["V", "4c", 0, 0.3573, 0.25], ["O", "8f", 0, 0.2382, 0.0341], ["O", "8g", 0.2363, 0.977, 0.25]], "relaxed_in": "r²SCAN+U (U = 2.5 eV on Fe and 1 eV on V)", "starting_structure": "a measured one from the Crystallography Open Database"}, "values": {"conductivity_W_per_m_K": 11, "conductivity_by_axis_W_per_m_K": {"a": 13, "b": 9.5, "c": 9.4}, "isotopically_pure_conductivity_W_per_m_K": 11, "conductivity_in_100_nm_grains_W_per_m_K": 6.8, "conductivity_by_axis_within_one_100_nm_grain_W_per_m_K": {"a": 8.0, "b": 5.8, "c": 6.7}, "frequency_below_which_heat_is_carried_in_100_nm_grains_cm-1": {"50%": 105, "90%": 298}, "percent_of_heat_by_the_lowest_three_branches_in_100_nm_grains": 66, "lattice_thermal_diffusivity_mm2_per_s": 4.2, "isochoric_heat_capacity_MJ_per_m3_K": 2.54, "heat_carriers": {"median_free_path_nm": 41, "median_speed_km_per_s": 3.4, "median_lifetime_ps": 9.6, "percent_of_heat_capacity_that_carries_half_the_heat": 1.1}, "frequency_below_which_heat_is_carried_cm-1": {"50%": 80, "90%": 234}, "percent_of_heat_by_frequency_cm-1": {"0 to 50": 25, "50 to 100": 37, "100 to 150": 20, "150 to 200": 6, "200 to 250": 4, "250 to 300": 3, "300 to 350": 2, "over 350": 4}, "percent_of_heat_by_branch": {"1": 29, "2": 23, "3": 25, "4": 3, "5": 2, "6": 2, "7 to 36": 16}, "modes_that_carry_the_most_heat": [{"branch": 3, "at": "q = (1/9, 0, 0)", "equivalent_wavevectors": 2, "frequency_cm-1": 52, "speed_km_per_s": 7.7, "lifetime_ps": 44, "percent_of_heat": 3.6}, {"branch": 3, "at": "q = (1/9, 1/5, 0)", "equivalent_wavevectors": 4, "frequency_cm-1": 70, "speed_km_per_s": 6.9, "lifetime_ps": 23, "percent_of_heat": 3.0}, {"branch": 3, "at": "q = (0, 1/5, 0)", "equivalent_wavevectors": 2, "frequency_cm-1": 47, "speed_km_per_s": 5.8, "lifetime_ps": 47, "percent_of_heat": 2.8}, {"branch": 1, "at": "q = (1/9, 0, 1/7)", "equivalent_wavevectors": 4, "frequency_cm-1": 39, "speed_km_per_s": 3.7, "lifetime_ps": 66, "percent_of_heat": 2.5}, {"branch": 1, "at": "q = (1/9, 1/5, 0)", "equivalent_wavevectors": 4, "frequency_cm-1": 36, "speed_km_per_s": 3.4, "lifetime_ps": 69, "percent_of_heat": 2.3}, {"branch": 2, "at": "q = (1/9, 1/5, 1/7)", "equivalent_wavevectors": 8, "frequency_cm-1": 50, "speed_km_per_s": 3.8, "lifetime_ps": 31, "percent_of_heat": 2.3}, {"branch": 1, "at": "q = (1/9, 0, 0)", "equivalent_wavevectors": 2, "frequency_cm-1": 23, "speed_km_per_s": 3.5, "lifetime_ps": 140, "percent_of_heat": 2.3}, {"branch": 1, "at": "q = (0, 1/5, 0)", "equivalent_wavevectors": 2, "frequency_cm-1": 28, "speed_km_per_s": 3.4, "lifetime_ps": 81, "percent_of_heat": 1.7}], "heat_capacity_weighted_anharmonic_linewidth_percent_of_frequency": 1.8, "cubic_forces_at_classical_thermal_displacements_percent_of_harmonic": 15, "four_phonon_percent_of_heat_carrying_phonons_scattering": 5, "tunnelling_percent_of_conductivity": 3}, "ground_state": {"method": "r²SCAN+U", "program": "dft", "energy_above_hull_meV_per_atom": 4, "magnetic_order": "antiferromagnetic"}, "notes_on_the_results": {"notes": ["The conductivity would be 5% higher without four-phonon scattering, and 1% higher in the relaxation-time approximation.", "Our own correction for the longest sound waves, which phono3py's mesh samples poorly, gives 13% of the conductivity.", "Tunnelling isn't calculated again for the mean values without four-phonon scattering, with one isotope of each element and in grains, but is held at 0.35 W/(m K).", "By the fitted force constants, the lowest optical mode at Γ is 156 cm⁻¹, moving the atoms mostly along a, with 99% of its kinetic energy on Fe; and the lowest mode of the waves that double the cell, at q = (1/2, 1/2, 0), is 86 cm⁻¹, moving the atoms mostly along b, with 38% of its kinetic energy on Fe, 34% on O (20% on O1 and 14% on O2) and 28% on V.", "A separate calculation of its harmonic spectrum, by frozen waves, found no imaginary mode at its own wavevectors."]}, "run_times": {"this_property": ["Drawing of randomly displaced supercells: 3 s on 4 vCPUs (Intel Xeon).", "r²SCAN+U single point, 62 runs (spin-polarised): from 17 s (72 atoms, 4 k-points) to 81 s (120 atoms, 2×2×2 k-mesh) on 16 vCPUs (AMD EPYC), summing to 32 min.", "PBEsol+U single point (24 atoms, 36 k-points, spin-polarised): 13 s on 4 vCPUs (AMD EPYC).", "PBEsol+U single point (24 atoms, 144 k-points, spin-polarised): 14 s on 16 vCPUs (AMD EPYC).", "PBEsol+U relaxation (24 atoms, 36 k-points, spin-polarised, 6 steps): 12 s on 16 vCPUs (AMD EPYC).", "PBEsol+U single point with band energies, 2 runs (24 atoms, 144 k-points, spin-polarised): 14 s (bands at 14 k-points) and 25 s (bands at 72 k-points) on 16 vCPUs (AMD EPYC).", "PBEsol+U DFPT permittivity and Born charges with their ground state (24 atoms, 72 k-points, 288-point k-mesh for the field's response in a reduced basis, spin-polarised): 3.8 min on 16 vCPUs (AMD EPYC).", "phono3py and FourPhonon, phonon Boltzmann transport with three-phonon scattering and randomly sampled four-phonon processes, after a fit of force constants to given forces (12 atoms, 630 three-phonon q-points): 3.2 min on 16 vCPUs (AMD EPYC).", "Together these used 11 vCPU-hours."]}}